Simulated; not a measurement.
{"formula": "CaI2", "space_group": "P-3m1", "property": "the gap in a hybrid whose share of exact exchange follows the crystal's screening", "method": {"name": "a dielectric-dependent hybrid, starting from the crystal as relaxed in r²SCAN+rVV10", "program": "dft", "run_in": "DD-r²SCANH with spin–orbit coupling", "in_general": "DD-r²SCANH is r²SCAN with a share 1/ε∞ of exact exchange at every range. Elements beyond Ni bring spin–orbit coupling, except beside some lanthanides. Zero-point motion, narrowing wide gaps by up to 1 eV, is omitted. Allowing for both, over 39 solids (Riemelmoser et al., 2026, Nat. Commun. 17, 8323) its mean error was 0.1 eV for gaps under 4.5 eV and 0.4 above. HSE06 rivals it only below 2 eV. The DFT code gives the permittivity and the levels, and our own scripts find the band edges among them.", "caveats": ["This hybrid has no fitted number, but its authors chose r²SCAN as its base by agreement with measured band gaps, and this crystal may have been among those compared."]}, "structure": {"cell": {"a": 4.468, "c": 6.973}, "sites": [["Ca", "1a", 0, 0, 0], ["I", "2d", "1/3", "2/3", 0.2541]], "relaxed_in": "r²SCAN+rVV10", "starting_structure": "a calculated one from the Materials Project"}, "values": {"band_gap_by_DD-r²SCANH_in_eV": 5.42, "excess_of_the_least_direct_gap_over_the_band_gap_by_DD-r²SCANH_in_eV": 0.72, "electronic_permittivity_by_r²SCAN": 3.57}, "notes_on_the_results": {"notes": ["The DFT code calculated the crystal as relaxed in r²SCAN+rVV10, with no atom moved, in the dielectric-dependent hybrid DD-r²SCANH, which here is r²SCAN with 28.0% exact exchange at every range.", "That share is the inverse of the electronic permittivity, which by perturbation theory in r²SCAN is 3.57, the mean of the principal values 3.41, 3.66 and 3.66.", "Band gap in DD-r²SCANH, with spin–orbit coupling: 5.42 eV, indirect, from Γ to M. The least direct gap is 6.14 eV, at Γ. Without the coupling the band gap is 5.73 eV."]}, "run_times": {"this_calculation": ["r²SCAN DFPT permittivity and Born charges with their ground state (3 atoms, 100 k-points, 144-point k-mesh for the field's response in a reduced basis): 79 s on 4 vCPUs (Intel Xeon).", "r²SCAN-based global hybrid single point with band energies (3 atoms, 75 k-points, bands at 4 k-points): 20 s on 16 vCPUs (Intel Xeon).", "r²SCAN+SOC single point with band energies (3 atoms, 75 k-points, with a search for the band edges over many further k-points): 19 s on 16 vCPUs (Intel Xeon).", "r²SCAN-based global hybrid+SOC single point with band energies (3 atoms, 75 k-points, bands at 1 k-point): 55 s on 16 vCPUs (Intel Xeon).", "Together these used 30 vCPU-minutes."]}}